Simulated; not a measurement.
{"formula": "Eu(NO3)3", "space_group": "P2_1/c", "property": "refractive index and optical absorption", "method": {"name": "r²SCAN+rVV10 by independent particles, moved to HSE06's gap, without excitons, local fields, phonons or spin–orbit coupling", "program": "dft", "known_error": "We have no test on magnets, and in our tests on 54 other crystals with direct gaps over 1.2 eV, it missed the refractive index measured below the gap by 3% on average."}, "notes": ["Spin–orbit coupling, which is left out, splits a partly filled f shell, and may change the gap and this spectrum markedly.", "The onsets share the error of HSE06's gap. We have no test on trivalent europium, whose empty 4f level may set the gap, and in our tests on three chalcogenides of divalent europium, whose gaps start from 4f levels, HSE06 was 1 to 1.5 eV narrower than the measured gap.", "Coordinates of k are in the reciprocal axes of the conventional cell.", "The remaining notes are on the crystal's structure and ground state.", "r²SCAN puts Eu's filled 4f levels too high, which narrows the gap of a compound of divalent Eu or closes it, and its volume can be 5% too small. It also binds trivalent Eu too weakly, by about 0.6 eV for each Eu atom beyond its usual error, in our test against measurement.", "Beside the open 4f shell of trivalent Ce, Eu or Yb, the gap in r²SCAN+rVV10 usually opens at the 4f levels, and was 4 to 8 times too narrow in our tests on five oxides.", "r²SCAN+rVV10 can choose the wrong magnetic order, or give one to a crystal that really has none."], "caution": "Some of these results are doubtful; see the notes after them.", "values": {"refractive_index_at_long_wavelengths": 1.73, "electronic_permittivity": 2.98, "refractive_index_at_589_nm": 1.79, "refractive_index_at_589_nm_by_polarisation": {"along b": 1.71, "at 38° from c": 1.75, "at 41° from a": 1.91}, "birefringence_at_long_wavelengths": 0.168, "birefringence_at_589_nm": 0.203, "abbe_number": 10, "onset_of_direct_absorption_at_1_per_μm_eV": 2.84, "onset_above_band_gap_eV": 0.02, "onset_of_direct_absorption_at_10_per_μm_eV": 3.26, "direct_absorption_at_589_nm_per_μm": 0, "efficiency_of_an_ideal_solar_cell_0.5_μm_thick_by_direct_absorption_percent": 6.4}, "structure": {"cell": {"a": 10.928, "b": 6.226, "c": 9.785, "beta": 93.58}, "sites": [["Eu", "4e", 0.2403, 0.179, 0.2119], ["N", "4e", 0.0054, 0.1171, 0.6668], ["N", "4e", 0.2915, 0.7267, 0.1933], ["N", "4e", 0.3835, 0.2121, 0.9687], ["O", "4e", 0.0438, 0.2463, 0.581], ["O", "4e", 0.0767, 0.0712, 0.7694], ["O", "4e", 0.098, 0.5385, 0.8485], ["O", "4e", 0.2207, 0.6841, 0.6044], ["O", "4e", 0.2652, 0.2244, 0.9589], ["O", "4e", 0.3179, 0.5332, 0.1837], ["O", "4e", 0.3368, 0.6636, 0.7908], ["O", "4e", 0.4328, 0.1536, 0.0794], ["O", "4e", 0.439, 0.2392, 0.3676]], "relaxed_in": "r²SCAN+rVV10", "starting_structure": "a calculated one from the Materials Project"}, "ground_state": {"method": "r²SCAN+rVV10", "program": "dft", "energy_above_hull_meV_per_atom": 0, "magnetic_order": "ferromagnetic", "kind_of_order_is_decided_in_this_method": false}, "notes_on_the_results": {"notes": ["Every transition is moved up by 2.50 eV, which makes the least direct gap 2.84 eV, as in HSE06. The band gap in HSE06 is 2.82 eV, and without phonons nothing is absorbed between the two.", "The transition across r²SCAN+rVV10's least direct gap, at the zone-boundary point k = (0.5, 0, 0), is forbidden or nearly so: its Kane energy 2|p|²/m is under 0.01 eV. No transition at that point up to 3.0 eV higher has a mean Kane energy of 1 eV.", "The polarisations' onsets lie close together: their spread, from where one reaches 1 per μm to where all do, is 0.04 eV.", "Up to 10 eV, the mean ε₂, smoothed by 0.1 eV, has peaks of 1.6 at 3.4 eV and 6.7 at 8.1 eV.", "Sunlight (AM1.5G) offers 3.0 mA/cm² above the band gap of 2.82 eV, of which a film 500 nm thick on a mirror, with no reflection at its front, absorbs 2.8. With only the radiative loss of a perfect absorber with that gap, a film's efficiency would be 6.4%. That is as uncertain as the absorption near the edge.", "The shift exceeds the gap that it corrects, so the strength of the absorption near the edge is uncertain. Where that absorption is strong, the index is uncertain too, even at long wavelengths. In a magnet one shift for all transitions is crude, and those within an ion's own shell, which colour many such crystals, are missing. Local fields would lower the index and the absorption most for light polarised perpendicular to its layers. In our tests on four layered semiconductors, that index less the one within the layers was 0.2 to 0.6 too high, so a large birefringence may be half the real one, and a small one many times too small or of the wrong sign. r²SCAN+rVV10 misplaces the f levels of Eu, so the transitions from or to them are unreliable.", "The remaining notes are on the crystal's structure and ground state.", "Its Eu has a moment of about 6 μB, which marks it as trivalent, or nearly so. The real trivalent ion has no moment in its ground state, since its orbital moment, which is left out here, cancels its spin. r²SCAN+rVV10 also puts its one empty majority-spin 4f level at or just above the Fermi level, which closes any real gap or makes it far too narrow.", "The magnetic order is undecided, since the lowest states are too close to rank with confidence."]}, "run_times": {"this_property": ["HSE06 single point with band energies (52 atoms, 18 k-points, bands at 8 k-points, spin-polarised): 2.1 min on 32 vCPUs (AMD EPYC).", "r²SCAN+rVV10 single point with independent-particle optics (52 atoms, 64 k-points, 378 bands, k·p interpolation between the k-points, spin-polarised): 3.9 min on 16 vCPUs (AMD EPYC).", "r²SCAN+rVV10 single point with independent-particle optics (52 atoms, 64 k-points, 1 k-point for the optics, 107 empty bands, spin-polarised): 4.9 min on 16 vCPUs (AMD EPYC).", "Together these used 3.5 vCPU-hours."]}}